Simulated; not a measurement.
{"formula": "Sc4TiZn5", "space_group": "P4/mmm", "property": "orbital make-up of the electronic states", "method": {"name": "r²SCAN, with Löwdin's projections of the states", "program": "our DFT code", "known_error": "In our tests on 61 crystals, our DFT code and VASP agreed within 0.05 eV on a centre and 1 point on a share nine times in ten, but another choice of orbitals often changes a share by 10 to 60% of itself, and typically moves a centre by 0.1 eV, or by 0.3 for an early metal's d and 0.7 for a metal's p."}, "notes": ["Our DFT code projects the states on free atoms' orbitals, made orthogonal by Löwdin's method, and our own script averages over energy, so counts and shares are approximate.", "A shell's centre is the mean energy of the middle 80% of its filled states, over all its element's atoms, and its marks are the means around their 10% and 90% points. Its count includes its share of the bonds, so a formally empty shell has one too.", "In our tests against measurement (in arXiv:1505.05245 and arXiv:2007.11150), r²SCAN put the d states of Zn and Cd 1.6 to 3.2 eV too high.", "Energies are from the Fermi level, and states are counted down to −17 eV. A shell may have gaps between its marks, so its centre is a mean and needn't be a level. Weight in a distant band can pull a mark far out, and the centre too.", "Densities of states are of both spins, and are converged to about 5%, except beside narrow peaks and in dips. Those at the Fermi level are averaged over about 0.1 eV, so beside a steep edge they take in its tail.", "The rest of the states lies in shells that aren't named, such as most elements' outer s, or in no orbital, as between the atoms. Most metals' empty p shells aren't projected on, so their neighbours' counts and shares take in part of that weight.", "The d shell of Sc is wide enough to take in part of the neighbours' states, so its weight in the filled states and at the Fermi level can be too high.", "The remaining notes are on the crystal's structure and ground state.", "r²SCAN can give a metal moments that are too large, or that the real one lacks, and can choose the wrong order."], "structure": {"cell": {"a": 3.314, "c": 16.24}, "sites": [["Sc", "2g", 0, 0, 0.1908], ["Sc", "2g", 0, 0, 0.397], ["Ti", "1a", 0, 0, 0], ["Zn", "1d", 0.5, 0.5, 0.5], ["Zn", "2h", 0.5, 0.5, 0.0888], ["Zn", "2h", 0.5, 0.5, 0.2938]], "relaxed_in": "r²SCAN", "starting_structure": "a calculated one from the Alexandria database"}, "values": {"filled_shells": {"Sc 3d": {"electrons_per_atom": 2.2, "centre_eV": -1.59, "lower_mark_eV": -4.7, "upper_mark_eV": -0.2}, "Ti 3d": {"electrons_per_atom": 3.2, "centre_eV": -1.33, "lower_mark_eV": -4.2, "upper_mark_eV": -0.3}, "Zn 3d": {"electrons_per_atom": 9.9, "centre_eV": -7.26, "lower_mark_eV": -7.4, "upper_mark_eV": -7.1}}, "states_at_the_fermi_level_per_eV_per_atom": 0.67, "mean_states_per_eV_per_atom_in_ranges_from_the_fermi_level": {"−1.5 to 0 eV": 0.7, "−0.3 to 0 eV": 0.62, "0 to 0.3 eV": 0.72, "0 to 1.5 eV": 0.81}, "shares_at_the_fermi_level_percent": {"Sc 3d": 68, "Ti 3d": 11, "Zn 3d": 1, "the rest": 20}, "states_at_the_fermi_level_per_eV_per_atom_of_its_element": {"Sc 3d": 1.12, "Ti 3d": 0.73, "Zn 3d": 0.017}}, "ground_state": {"method": "r²SCAN", "program": "our DFT code", "energy_above_hull_meV_per_atom": 13, "magnetic_order": "antiferromagnetic"}, "notes_on_the_results": {"notes": ["Within 1.5 eV of the Fermi level the density of states, per eV and atom and averaged over about 0.1 eV, is highest (1.20) at +1.15 eV. Within 1.5 eV of the Fermi level it is lowest (0.46) at +0.65 eV."]}, "run_times": {"this_property": ["Our DFT code, r²SCAN single point with density of states (20 atoms, 396 k-points, 2,000-point k-mesh for the density of states, spin-polarised): 7.5 min on 16 vCPUs (AMD EPYC)."]}}